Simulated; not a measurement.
{"formula": "ScTiGe", "space_group": "P-62m", "property": "plasma frequency and Fermi velocity", "method": {"name": "r²SCAN", "program": "The DFT code and BoltzTraP2 26.3.1", "known_error": "In our tests on 28 metals, its plasma frequencies missed the measured ones by 13% in the median and were mostly too high, most of all in the magnets Fe and FeSn, at 1.7 and 2.6 times the measured."}, "notes": ["BoltzTraP2 interpolated the bands from 70 irreducible k-points. The sums over the Fermi surface are at 300 K, without spin–orbit coupling. The plasma frequency is Drude's, unscreened. All electrons are taken to have one mean free path λ, which isn't calculated. Correlations that make electrons heavier are left out.", "These are the figures of the magnetic order that is given, and can change much with that order.", "The remaining notes are on the crystal's structure and ground state.", "r²SCAN can give a metal moments that are too large, or that the real one lacks, and can choose the wrong order."], "caution": "The crystal's structure or ground state is in some doubt; see the notes after the results.", "values": {"plasma_frequency_eV": 1.08, "rms_fermi_velocity_1e5_m_per_s": 1.28, "resistivity_times_mean_free_path_1e-16_ohm_m2": 59.3, "lowest_plasma_frequency_eV": 1.04, "highest_plasma_frequency_eV": 1.1, "resistivity_times_mean_free_path_along_best_axis_1e-16_ohm_m2": 52.3, "resistivity_times_mean_free_path_along_worst_axis_1e-16_ohm_m2": 63.5, "spin_polarisation_of_current_percent": -11}, "structure": {"cell": {"a": 7.077, "c": 3.861}, "sites": [["Sc", "3f", 0.4071, 0, 0], ["Ti", "3g", 0.746, 0, 0.5], ["Ge", "1a", 0, 0, 0], ["Ge", "2d", "1/3", "2/3", 0.5]], "relaxed_in": "r²SCAN", "starting_structure": "a calculated one from the Alexandria database"}, "ground_state": {"method": "r²SCAN", "program": "dft", "energy_above_hull_meV_per_atom": 84, "magnetic_order": "ferrimagnetic"}, "notes_on_the_results": {"notes": ["The plasma frequency is 1.10 eV in the ab plane and 1.04 along c, with a root mean square of 1.08.", "The resistivity times λ is 63.5 × 10⁻¹⁶ Ω m² in the ab plane and 52.3 along c, with a harmonic mean of 59.3.", "The mean plasma frequency is 0.72 eV for the majority spin and 0.81 eV for the minority spin, which add in squares. In these sums the two spins have 0.21 and 0.30 states per eV and atom, with root-mean-square velocities of 1.31 and 1.25 × 10⁵ m/s. With one relaxation time, the current's spin polarisation is 11%, in favour of the minority spin.", "The remaining notes are on the crystal's structure and ground state.", "The crystal lies 84 meV per atom above another structure of this formula, one built by analogy with a form of LuTiGe, in space group P4/nmm.", "In its magnetic order, a distortion shifts atoms by up to 0.02 Å, which is averaged out in the structure that is given."]}, "run_times": {"this_property": ["r²SCAN single point with band energies, 3 runs (18 atoms, 7×7×7 k-mesh, spin-polarised): from 67 s (bands at 32 k-points) to 3.6 min (bands at 320 k-points) on 16 vCPUs (Intel Xeon), summing to 6.3 min.", "BoltzTraP2, band interpolation and Boltzmann transport, 2 runs (18 atoms): 3 s (17 bands, 32 irreducible k-points) and 4 s (18 bands, 70 irreducible k-points) on 4 vCPUs (AMD EPYC).", "Together these used 1.7 vCPU-hours."]}}